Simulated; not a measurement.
{"formula": "Fe4O5", "space_group": "Cmcm", "property": "the elastic constants, and the bulk, shear and Young's moduli, in a hybrid", "method": {"name": "small strains in a hybrid, starting from the crystal as relaxed in B3LYP", "program": "dft", "run_in": "B3LYP", "by_quantity": ["elastic constant C₁₁, elastic constant C₁₂, elastic constant C₁₃, elastic constant C₃₃, elastic constant C₄₄, elastic constant C₆₆, isotropic Poisson's ratio, isotropic shear modulus, isotropic Young's modulus: B3LYP; perhaps far from converged in the k-mesh"], "in_general": "The crystal is strained slightly along each independent direction, in the hybrid that relaxed it and its own magnetic order. Each cell's atoms are relaxed on a coarse k-mesh, and r²SCAN's change of stress on a fine one corrects for that, except in a magnetic or correlated insulator, or where a strain nearly closes r²SCAN's gap. The moduli are Hill's means at 0 K. The DFT code relaxes the crystal and each strained cell's atoms, and gives the stresses. Our own scripts combine them and fit the constants.", "caveats": ["A hybrid's shear constants of a metal may be far from converged on this k-mesh, and any instability may be the mesh's. In one test in PBE0, C₁₁ − C₁₂ ran from −29 to +86 GPa over five meshes.", "Those differ slightly, which adds to the error of any difference between the runs, and can by itself fail a check."]}, "caution": "Some of these results are doubtful; see the notes after them.", "structure": {"cell": {"a": 2.883, "b": 9.923, "c": 12.762}, "sites": [["Fe", "4a", 0, 0, 0], ["Fe", "4c", 0, 0.5035, 0.25], ["Fe", "8f", 0, 0.2574, 0.6199], ["O", "4c", 0, 0.8439, 0.25], ["O", "8f", 0, 0.0933, 0.1425], ["O", "8f", 0, 0.3596, 0.0451]], "relaxed_in": "B3LYP", "starting_structure": "a measured one from the Crystallography Open Database"}, "values": {"bulk_modulus_in_GPa": 176, "shear_modulus_in_GPa": 72, "Young's_modulus_in_GPa": 190}, "notes_on_the_results": {"notes": ["The DFT code strained the relaxed crystal in B3LYP. Its largest moment is 3.86 μB. Its stresses are corrected for a coarse k-mesh by runs of r²SCAN. r²SCAN has next to no gap there, so that correction is rough. With unscreened exchange a metal's shear constants may be further off. In our tests of HSE06 on six metals, a third fewer k-points along each axis of the coarse mesh moved the bulk modulus by up to 1% and the shear modulus by up to 17%. None of the six had moments, and a magnet's moduli may move more.", "Elastic constants in GPa (atoms relaxed under strains of about 2%, x along a and y in the plane of a and b, averaged over magnetic domains): C₁₁ = 340, C₁₂ = 109, C₁₃ = 112, C₂₂ = 335, C₂₃ = 121, C₃₃ = 244, C₄₄ = 73.5, C₅₅ = 45.0, C₆₆ = 65.6.", "A polycrystal, by Hill's mean: bulk modulus 176 GPa, shear modulus 72.0 GPa, Young's modulus 190 GPa, Poisson's ratio 0.32.", "A strain moves atoms by up to 0.07 Å, so a constant may depend on the strain's size.", "Held at B3LYP's lattice and not its own, and with its atoms relaxed, r²SCAN gives a bulk modulus of 170 GPa and a shear modulus of 65.3 GPa."], "on_the_method": {"caveats": ["The DFT code strained the relaxed crystal in B3LYP. Its largest moment is 3.86 μB. Its stresses are corrected for a coarse k-mesh by runs of r²SCAN.", "r²SCAN has next to no gap there, so that correction is rough. With unscreened exchange a metal's shear constants may be further off. In our tests of HSE06 on six metals, a third fewer k-points along each axis of the coarse mesh moved the bulk modulus by up to 1% and the shear modulus by up to 17%."]}}, "run_times": {"this_calculation": ["r²SCAN relaxation in a fixed cell for the elastic constants, 9 runs (18 atoms, 1,156 k-points, spin-polarised): from 7.6 min (8 steps) to 44 min (10 steps) on 16 vCPUs, summing to 3.1 h.", "B3LYP relaxation in a fixed cell for the elastic constants, 9 runs (18 atoms, 24 k-points, spin-polarised): from 7.1 min (7 steps) to 34 min (11 steps) on 16 vCPUs, summing to 3.4 h.", "r²SCAN single point for the elastic constants, 15 runs (18 atoms, spin-polarised): from 16 s (24 k-points) to 25 s (40 k-points) on 4 vCPUs (Intel Xeon), summing to 4.8 min.", "r²SCAN single point for the elastic constants, 9 runs (18 atoms, 1,156 k-points, spin-polarised): 1.7 to 8.6 min each on 16 vCPUs, summing to 38 min.", "B3LYP single point for the elastic constants, 4 runs (18 atoms, 40 k-points, spin-polarised): 3.4 to 6.4 min each on 16 vCPUs (AMD EPYC), summing to 20 min.", "B3LYP single point for the elastic constants, with its SCF unconverged, 3 runs (18 atoms, 40 k-points, spin-polarised): 83 s to 3.0 min each on 16 vCPUs, summing to 6.0 min.", "Together these used 122 vCPU-hours."]}}